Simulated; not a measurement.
{"formula": "LiH", "space_group": "Fm-3m", "property": "the band gap in LAK, TASK, mTASK or HLE17, semilocal stand-ins for a hybrid", "method": {"name": "a meta-GGA made for gaps, starting from the crystal as relaxed in r²SCAN", "program": "VASP 6.6.1", "settings": {"functional": "LAK"}, "run_in": "LAK", "in_general": "Each meta-GGA is self-consistent on the ground state's structure and magnetic order, without spin–orbit coupling. In our tests against measured gaps, mean errors for s–p semiconductors and wide-gap insulators were: TASK +0.1 and −0.5 eV, mTASK +0.4 and +0.5, LAK −0.2 and −2.4, HLE17 −0.3 and −1.7, and r²SCAN −0.6 and −2.5. All were low for oxides with empty d shells, and TASK averaged −0.7 in oxides and fluorides. VASP gives the levels, and our own scripts find the band edges. Any check in GPAW calls Libxc through a wrapper of our own for LAK and HLE17, and makes some of its PAW files afresh."}, "values": {"band_gap_in_LAK_in_eV": 3.92, "excess_of_the_least_direct_gap_over_the_band_gap_in_LAK_in_eV": 0}, "structure": {"cell": {"a": 4.006}, "sites": [["Li", "4a", 0, 0, 0], ["H", "4b", 0.5, 0.5, 0.5]], "relaxed_in": "r²SCAN", "starting_structure": "a measured one, of the deuterated compound, from the Crystallography Open Database"}, "notes_on_the_results": {"notes": ["Band gap in LAK, by VASP, on the structure that r²SCAN gave: 3.92 eV, direct, at X.", "Band gap in r²SCAN itself, by our DFT code in the ground state: 3.63 eV, direct, at X."]}, "run_times": {"this_calculation": ["VASP, LAK ground state and band-edge search (2 atoms, 8×8×8 k-mesh): 21 s on 16 vCPUs (AMD EPYC)."]}}